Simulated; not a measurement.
{"formula": "AgGeO(AsO4)", "space_group": "C2/c", "property": "refractive index and optical absorption", "method": {"name": "r²SCAN by independent particles, moved to HSE06's gap, without excitons, local fields, phonons or spin–orbit coupling", "program": "dft", "known_error": "In our tests on 54 crystals with direct gaps over 1.2 eV, it missed the refractive index measured below the gap by 3% on average, while Abbe numbers were about a quarter too high, and absorption near the edge was often only half the measured."}, "notes": ["The onsets share the error of HSE06's gap. In our tests on 80 compounds of Cu or Ag, HSE06 missed the measured gap by 0.35 eV on average, and was usually too narrow.", "The remaining notes are on the crystal's structure and ground state.", "r²SCAN puts Cu's and Ag's filled d levels too high, so such a compound's gap is typically 0.8 to 1.5 eV too narrow, and can close."], "caution": "Some of these results are doubtful; see the notes after them.", "structure": {"cell": {"a": 6.707, "b": 8.81, "c": 6.83, "beta": 113.94}, "sites": [["Ag", "4e", 0, 0.334, 0.25], ["Ge", "4a", 0, 0, 0], ["As", "4e", 0, 0.6884, 0.25], ["O", "4e", 0, 0.0656, 0.25], ["O", "8f", 0.104, 0.2001, 0.6109], ["O", "8f", 0.195, 0.4262, 0.9226]], "relaxed_in": "r²SCAN", "starting_structure": "a calculated one from the Alexandria database"}, "values": {"refractive_index_at_long_wavelengths": 1.94, "electronic_permittivity": 3.75, "refractive_index_at_589_nm": 1.98, "refractive_index_at_589_nm_by_polarisation": {"at 17° from c": 1.97, "along b": 1.98, "at 41° from a": 1.99}, "birefringence_at_long_wavelengths": 0.016, "birefringence_at_589_nm": 0.024, "abbe_number": null, "onset_of_direct_absorption_at_1_per_μm_eV": 3.11, "onset_above_band_gap_eV": 0.76, "onset_of_direct_absorption_at_10_per_μm_eV": 5.05, "direct_absorption_at_589_nm_per_μm": 0, "efficiency_of_an_ideal_solar_cell_0.5_μm_thick_by_direct_absorption_percent": 4.7}, "ground_state": {"method": "r²SCAN", "program": "dft", "energy_above_hull_meV_per_atom": 40, "magnetic_order": "none"}, "notes_on_the_results": {"notes": ["Every transition is moved up by 1.30 eV, which makes the least direct gap 2.50 eV, as in HSE06. The band gap in HSE06 is 2.35 eV, and without phonons nothing is absorbed between the two.", "The transition across r²SCAN's least direct gap, at Γ, is forbidden or nearly so: its Kane energy 2|p|²/m is under 0.01 eV. The first transition at that point whose mean Kane energy is 1 eV or more lies 1.94 eV higher.", "Direct absorption that is under 1 per μm, but can still matter in a thick piece, begins at the least direct gap of 2.50 eV.", "Some polarisation reaches 1 per μm at 2.82 eV, and at 3.56 eV all of them do, a spread of 0.75 eV. The first polarisation lies at 6° from a and the last at 12° from c, 84° apart.", "The mean index rises by 0.0422 from 656 to 486 nm, for an Abbe number of 23.2, which doesn't count, since the crystal absorbs at or near those wavelengths.", "Sunlight (AM1.5G) offers 8.2 mA/cm² above the band gap of 2.35 eV, of which a film 500 nm thick on a mirror, with no reflection at its front, absorbs 2.5 by direct transitions. With only the radiative loss of a perfect absorber with that gap, a film's efficiency would be 4.7%. That is as uncertain as the absorption near the edge.", "The shift exceeds the gap that it corrects, so the strength of the absorption near the edge is uncertain.", "Spin–orbit coupling, which is left out, narrows the band gap by 0.05 eV, and may move the onsets by as much."]}, "run_times": {"this_property": ["HSE06 single point with band energies (16 atoms, 84 k-points, bands at 6 k-points): 29 s on 16 vCPUs (AMD EPYC).", "r²SCAN single point with independent-particle optics (16 atoms, 100 k-points, 121 bands, k·p interpolation between the k-points): 61 s on 4 vCPUs (AMD EPYC).", "r²SCAN single point with independent-particle optics (16 atoms, 100 k-points, 1 k-point for the optics, 21 empty bands): 22 s on 4 vCPUs (AMD EPYC).", "Together these used 13 vCPU-minutes."]}}